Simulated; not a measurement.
{"formula": "Cs2PdBrCl3", "space_group": "Amm2", "property": "spin–orbit splittings at the band edges", "method": {"name": "r²SCAN with spin–orbit coupling", "program": "dft", "known_error": "In our tests on 11 semiconductors with no atom heavier than tellurium, r²SCAN's split-off energies were typically 5% under the measured ones (in Carrier and Wei, arXiv:cond-mat/0403409), while its gaps are usually too narrow, and its spin splittings have had only one test against measurement (Sakano et al., arXiv:1205.3005)."}, "notes": ["The bands, and so the gap, were made self-consistent with spin–orbit coupling, with no atom moved.", "Coordinates of k are in the reciprocal axes of the conventional cell.", "The remaining notes are on the crystal's structure and ground state.", "In our tests on compounds of Rh, Ir, Pd, Pt or Au with oxygen or a halogen, the gap in r²SCAN+rVV10 was typically 30 to 50% narrower than HSE06's, which may itself be too wide."], "structure": {"cell": {"a": 4.653, "b": 10.814, "c": 10.285}, "sites": [["Cs", "4d", 0, 0.2401, 0], ["Pd", "2b", 0.5, 0, 0.2523], ["Br", "2b", 0.5, 0, 0.4901], ["Cl", "2b", 0.5, 0, 0.0252], ["Cl", "4e", 0.5, 0.2145, 0.2516]], "relaxed_in": "r²SCAN+rVV10", "starting_structure": "a calculated one from the Open Quantum Materials Database"}, "values": {"r²SCAN_gap_without_the_coupling_eV": 1.85, "r²SCAN_gap_with_the_coupling_eV": 1.76, "valence_top_at": "zone-boundary point k = (0, 1, 0)", "conduction_bottom_at": "zone-boundary point k = (0, 1, 0)", "valence_spin_splitting_meV": 0, "valence_spin_splitting_coefficient_α_eV_Å": "under 0.05", "conduction_spin_splitting_meV": 0, "conduction_spin_splitting_coefficient_α_eV_Å": "under 0.05"}, "ground_state": {"method": "r²SCAN+rVV10", "program": "dft", "energy_above_hull_meV_per_atom": 12, "magnetic_order": "none"}, "notes_on_the_results": {"notes": ["Without the coupling, the valence edge at the zone-boundary point k = (0, 1, 0) has three levels within 188 meV. With it, the second pair of levels there lies 157 meV lower than the first, and the third 347 meV lower. The closest fit to one threefold level has a split-off energy of 233 meV. That doesn't count as a value, since the fit misses one of the levels by 28 meV.", "Without the coupling, the conduction edge isn't a threefold level that lies clear of the other bands, so it gets no split-off energy.", "Spins at the valence edge: the band's two branches lie within 1 meV of each other. Near the zone-boundary point k = (0, 1, 0) they have no splitting that is linear in k, or one with a coefficient under 0.05 eV Å. The fit gives about 0.029, which is too small to be resolved here.", "Spins at the conduction edge: the band's two branches lie within 1 meV of each other. Near the zone-boundary point k = (0, 1, 0) they have no splitting that is linear in k, or one with a coefficient under 0.05 eV Å. The fit gives about 0.005, which is too small to be resolved here."]}, "run_times": {"this_property": ["r²SCAN single point, 2 runs (7 atoms): 16 s (45 k-points) and 31 s (144 k-points) on 4 vCPUs (Intel Xeon).", "r²SCAN single point with band energies, 2 runs (7 atoms, 45 k-points): 14 s (bands at 4 k-points) and 32 s (bands at 46 k-points) on 4 vCPUs (Intel Xeon).", "r²SCAN+SOC single point with band energies (7 atoms, 45 k-points, with a search for the band edges over many further k-points): 12 s on 16 vCPUs (AMD EPYC).", "Together these used 9.4 vCPU-minutes."]}}